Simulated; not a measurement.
{"formula": "V4MoMn", "space_group": "P-3m1", "property": "magnetic ground state among collinear orders", "method": {"name": "r²SCAN", "program": "dft", "known_error": "On metals of V to Ni other than oxides and halides in our tests, it told rightly whether a magnet has a net moment or is an antiferromagnet in 82 of 96, made strong magnets' net moments 14% too large on average, and gave moments to 13 of 22 that have no magnetic order. Its competing phases and elements may have used any of our builds. Put on one zero, their energies agreed within 0.13 meV per atom in nine of ten, but about one magnetic run in fifty ended in another state."}, "notes": ["The moments are spins alone, and a site's is that within a sphere whose radius is about 0.4 of its atom's shortest bond.", "A label such as V1 counts that element's sites, in the structure's order.", "Plain r²SCAN's moments in the antiferromagnetic metals that we tested were about right where the measured ones are large, but 1 to 2 μB too high where those are about 2 μB or less. Plain r²SCAN also gives moments, small or large, to many metals that have no magnetic order."], "caution": "Some of these results are doubtful; see the notes after them.", "values": {"magnetic_order": "antiferromagnetic", "kind_of_order_is_decided_in_this_method": true, "net_moment_μB_per_formula_unit": 0.0, "site_moments_μB": {"V1": [0.49, -0.49], "V2": [1.38, -1.38], "Mn": [2.45, -2.45]}, "list_of_orders": [{"order": "the ground state's order (spins opposed in all of the Mn–V2 pairs at 2.56 Å and all of the V2–V2 pairs at 4.36 Å)", "energy_meV_per_magnetic_atom": -64}, {"order": "spins opposed in all of the Mn–V2 pairs at 2.56 Å and none of the V2–V2 pairs at 4.36 Å", "energy_meV_per_magnetic_atom": 0}, {"order": "spins opposed in 2/3 of the Mn–V2 pairs at 2.56 Å and 1/3 of the V2–V2 pairs at 4.36 Å (0.5 μB on V and 1.3 μB on Mn)", "energy_meV_per_magnetic_atom": 48}]}, "structure": {"cell": {"a": 4.16, "c": 5.434}, "sites": [["V", "2d", "1/3", "2/3", 0.167], ["V", "2d", "1/3", "2/3", 0.6649], ["Mo", "1a", 0, 0, 0], ["Mn", "1b", 0, 0, 0.5]], "relaxed_in": "r²SCAN", "starting_structure": "a calculated one from the Alexandria database"}, "ground_state": {"method": "r²SCAN", "program": "dft", "energy_above_hull_meV_per_atom": 30}, "notes_on_the_results": {"notes": ["By their coarse meshes of k-points, the list's energies can be several meV off.", "Spins are opposed in all of the Mn–V2 pairs at 2.56 Å and in none of the V2–V2 pairs at 3.00 Å.", "This is the lowest state found from 34 collinear starts. The list's distances and energies, per magnetic atom, are from rougher runs with fewer k-points, on one structure close to the final one. With the two compared states relaxed and with the full k-points, this state lies 55 meV per magnetic atom below the state that parallel spins led to. Some spins of a parallel start turned over by themselves, so there is no relaxed parallel state to compare with. The atoms that count as magnetic here are half of the V and all of the Mn."]}}